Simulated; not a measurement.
{"property": "migration barrier of a dopant or an impurity", "host": "In2O3", "host_structure": "bixbyite", "guest": "Ge", "defect": "interstitial Ge", "charge": 2, "unpaired_electrons": 0, "choice_of_charge": "A rough first look in r²SCAN tried the charges +4, +2 and 0, and set aside 0, for which it had no lowest form that held its carriers. This one was taken as the lowest of the rest over part of the gap. It needn't be the stable one at a given Fermi level.", "definition": "The highest point of the lowest path that was found on which the guest can travel without end in at least one direction, counted from the defect's lowest form (a form is a relaxed local minimum), at a fixed charge and spin. As for diffusion in equilibrium, the path needn't pass through that form, though a guest that starts there has to get out of it first. The guest may take a host atom's site while that atom stays beside it (within 3.3 Å for the lowest form, unless the path has a lower one, and about 4.7 Å on the way, or 0.3 Å more in the larger cell). It leaves out the energy to form the defect, and any trapping at others.", "method": "Plane-wave PAW DFT in our DFT code, on the host's r²SCAN lattice, with the supercell fixed and all atoms free. Forms were relaxed from many starts and joined by climbing-image elastic bands, in r²SCAN at 420 eV, in 80 sites with one mean-value k-point. The search then went on from its low forms and hops in 320 sites with one mean-value k-point. In all it took 168 relaxations and 118 bands in r²SCAN. r²SCAN's barrier is from single points on the deciding structures, at 520 eV with 2×2×2 k-points. HSE06's adds to each of those the change from r²SCAN to HSE06 in the 80-site cell, where both relaxed the forms and the bands. HSE06 had no search of its own. The barrier has no spin polarisation. Single points at 420 eV, with the searches' k-points, then tested the lowest form and the highest saddle against r²SCAN's triplet and, if that lay under 2.5 eV above, against a start with opposite spins. Warnings about magnetism can come from those. A charged cell has a uniform background, and no correction, which would nearly cancel in a barrier. There is no zero-point, thermal, spin–orbit or added dispersion term.", "known_errors": "Against measured barriers of interstitials, r²SCAN missed 13 in covalent semiconductors, mostly silicon, by 0.11 eV on average (at worst 0.75 too low); 5 of H, Li and He in TiO₂, SnO₂ and In₂O₃ by 0.42 eV on average (at worst 1.15 too low); and 10 loosely measured ones, most in nitrides, by 0.43 eV on average (at worst 1.15 too low). HSE06 did about as well. None was of a halogen or in HfO₂, ZrO₂ or Al₂O₃, and a measured barrier can include trapping or be along a harder direction. The search can miss a lower form or path. A second one, with other random starts and twice the effort, moved 3 of 97 barriers by over 0.1 eV. VASP, on the same structures, came within 0.02 eV of 18 r²SCAN barriers of closed-shell defects in hosts with a gap, on average, and 0.11 at worst.", "migration_barrier_eV": {"r2SCAN": 0.93, "HSE06": 0.9}, "r2SCAN_barrier_is_for_travel": "in all three dimensions", "directions": {"about": "These are r²SCAN's as relaxed, and those by extent count from form A. Directions and planes are in the conventional cell, and stand for their equivalents, which together may span more dimensions than one path does. All but the lowest had a lighter search, and so are upper bounds.", "r2SCAN_barriers_by_extent_of_travel_eV": {"in all three dimensions": 0.94}}, "path": {"about": "Structures and energies here are r²SCAN's as relaxed, before the final single points, and energies count from form A. A letter stands for all of a form's copies by symmetry, and a hop may be taken either way. Up to five of the lowest forms are listed, with those on the path. Other atoms than those named may lie well off their sites.", "forms": {"A": {"r2SCAN_energy_eV": 0.0, "is": "Ge between the sites. Nearest to the guest are 3 O at 1.88 Å."}, "B": {"r2SCAN_energy_eV": 0.02, "is": "Ge 0.6 Å from a site of In, with a displaced In atom 2.5 Å from it. Nearest to the guest are 3 O at 1.82 Å."}, "C": {"r2SCAN_energy_eV": 0.08, "is": "Ge between the sites. Nearest to the guest are 4 O at 1.73 to 1.77 Å."}, "D": {"r2SCAN_energy_eV": 0.21, "is": "Ge 0.6 Å from a site of In, with a displaced In atom 2.9 Å from it. Nearest to the guest are 4 O at 1.83 to 1.85 Å and 1 O at 2.09 Å."}, "E": {"r2SCAN_energy_eV": 0.23, "is": "Ge between the sites. Nearest to the guest are 3 O at 1.86 to 1.94 Å."}, "F": {"r2SCAN_energy_eV": 0.41, "is": "Ge between the sites. Nearest to the guest are 3 O at 1.80 to 1.88 Å."}}, "hops": [{"hop": 1, "between": ["F", "A"], "largest_moves": "Ge by 1.7 Å and O by 1.1 Å", "r2SCAN_energies_along_it_eV": [0.41, 0.46, 0.94, 0.74, 0.49, 0.23, 0.19, 0.0], "is_the_highest": true}, {"hop": 2, "between": ["C", "F"], "largest_moves": "O by 0.9 Å and O by 0.7 Å", "r2SCAN_energies_along_it_eV": [0.08, 0.26, 0.86, 0.53, 0.41]}], "a_sequence_of_hops_that_repeats": [1, 2, 2, 1], "at_the_highest_saddle": "Nearest to the guest are 2 O at 1.78 Å."}, "r2SCAN_as_relaxed_by_sites_in_the_supercell_eV": {"80": 1.08, "320": 0.94, "80, for the larger cell's form and saddle": 0.95}, "structures": {"about": "The cells are the host's r²SCAN ones. The atoms are those within 4.5 Å of the guest, in Å from it, as r²SCAN relaxed them. The saddle needn't lie beside the lowest form.", "space_group": "Ia-3 (206)", "conventional_cell_ang": [[10.157, 0.0, 0.0], [0.0, 10.157, 0.0], [0.0, 0.0, 10.157]], "supercell_ang": [[-10.157, 10.157, 10.157], [10.157, -10.157, 10.157], [10.157, 10.157, -10.157]], "lowest_form": ["Ge 0.00 0.00 0.00", "O -1.87 0.14 -0.19", "O 0.19 -1.87 -0.15", "O 0.13 0.18 1.87", "O -0.15 0.33 -2.68", "O 2.68 -0.15 -0.33", "O 0.33 2.69 0.14", "In -1.57 -1.57 1.57", "In 1.96 1.60 1.04", "In -1.04 1.96 -1.60", "In 1.60 -1.05 -1.96", "O -0.07 -2.52 2.60", "O -2.51 -2.61 0.07", "O -2.61 -0.07 2.51", "In 1.49 -1.07 3.25", "In -3.25 1.50 1.07", "In -1.07 -3.25 -1.50", "O 2.98 0.32 2.45", "O -2.45 2.98 -0.33", "O 0.32 -2.45 -2.98", "In -1.12 1.16 3.65", "In 1.16 -3.65 1.12", "In -3.65 -1.12 -1.16", "O 3.10 2.70 -0.40", "O 0.39 3.10 -2.70", "O 2.70 0.39 -3.11", "O 2.66 -2.46 2.02", "O -2.02 2.66 2.46", "O -2.46 -2.02 -2.66", "In 4.05 -1.06 1.05", "In -1.05 4.06 1.06", "In -1.06 -1.05 -4.06", "In 4.07 1.14 -1.51", "In 1.50 4.08 -1.14", "In 1.14 1.50 -4.08"], "highest_saddle": ["Ge 0.00 0.00 0.00", "O 0.12 -0.82 1.58", "O -1.54 -0.73 -0.52", "O 1.15 2.07 -1.06", "In -0.57 -2.62 0.39", "In 2.42 1.14 0.46", "O -1.70 1.73 1.39", "In -0.39 1.11 -2.55", "O 0.99 2.17 1.78", "O -1.73 2.19 -1.31", "In -0.41 0.89 2.94", "In -0.36 3.12 0.23", "O 0.85 -2.79 -1.25", "In -3.07 0.89 -0.04", "O 0.90 -0.48 -3.20", "O 3.28 -0.08 -0.98", "O 3.16 -0.49 1.77", "In 2.43 -1.67 -2.27", "In 1.77 -1.73 2.83", "O 1.02 -3.40 1.54", "In -2.66 -1.73 -2.27", "O -1.85 -0.10 -3.53", "O -1.96 -3.41 -0.96", "O -1.88 -3.00 1.97", "O -1.79 -0.57 3.81", "O 1.01 -0.14 4.14", "O -4.10 -0.12 1.49", "O -4.14 -0.56 -1.30"]}, "warnings_in_any_run_including_those_set_aside": {"cutoff_below_recommended": "The cutoff of 420 eV is below the recommended 500 eV.", "neb_end_point": "The last end point is at least 0.057 eV higher than another geometry on the same side of the energy maximum, so the barrier from this end point is underestimated.", "barrier_in_doubt": "The path is highest at an end point, so it has no barrier, to the accuracy of force_tolerance.", "gap_may_close": "At the first end point and image 1: The band gap may be spurious or overestimated because this calculation uses exact exchange with too few k-points.", "lost_moment": "An atom or the cell lost its initial magnetic moment."}, "run_times": ["a first look at one charge, with several r²SCAN relaxations side by side, in our DFT code (81 atoms): 229 s on 16 vCPUs (AMD EPYC).", "a stretch of the search, which is many r²SCAN relaxations and elastic bands, in our DFT code, 3 runs (81 atoms): 1,513 to 6,294 s each on 16 vCPUs (AMD EPYC).", "r²SCAN single point, in our DFT code, 2 runs (81 atoms): 22 s each on 16 vCPUs (AMD EPYC).", "a stretch of the search, which is many r²SCAN relaxations and elastic bands, in our DFT code, 3 runs (321 atoms): 2,751 to 6,712 s each on 32 vCPUs (AMD EPYC).", "r²SCAN single point, at the higher cutoff and on the finer mesh, in our DFT code, 5 runs (321 atoms): 434 to 648 s each on 16 vCPUs (AMD EPYC).", "relaxations in r²SCAN and then in HSE06, in our DFT code, 3 runs (81 atoms): 62 to 91 s each on 16 vCPUs (AMD EPYC).", "elastic bands in r²SCAN and then in HSE06, with their ends' relaxations, in our DFT code, 2 runs (81 atoms): 298 to 645 s each on 16 vCPUs (AMD EPYC).", "HSE06 single point, in our DFT code (81 atoms): 58 s on 16 vCPUs (AMD EPYC).", "r²SCAN single points that test a closed shell against spin-polarised states, in our DFT code (321 atoms): 619 s on 32 vCPUs (AMD EPYC).", "r²SCAN and HSE06 single points that test a closed shell against spin-polarised states, in our DFT code, 2 runs (81 atoms): 333 to 337 s each on 16 vCPUs (AMD EPYC)."]}